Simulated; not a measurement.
{"formula": "C12H15Cl2NO4", "space_group": "P-1", "property": "spin–orbit splittings at the band edges", "method": {"name": "r²SCAN with spin–orbit coupling", "program": "dft", "known_error": "In our tests on 11 semiconductors with no atom heavier than tellurium, r²SCAN's split-off energies were typically 5% under the measured ones (in Carrier and Wei, arXiv:cond-mat/0403409), while its gaps are usually too narrow, and its spin splittings have had only one test against measurement (Sakano et al., arXiv:1205.3005)."}, "notes": ["The bands, and so the gap, were made self-consistent with spin–orbit coupling, with no atom moved.", "The crystal has an inversion, which with time reversal keeps every level twofold, so no band's spins are split.", "Coordinates of k are in the reciprocal axes of the conventional cell.", "The remaining notes are on the crystal's structure and ground state.", "In a crystal of molecules, the gap in r²SCAN+rVV10 was typically 35 to 45% narrower than by G₀W₀ in our tests."], "values": {"r²SCAN_gap_without_the_coupling_eV": 3.97, "r²SCAN_gap_with_the_coupling_eV": 3.97, "valence_top_at": "zone-boundary point k = (0, 0.5, 0)", "conduction_bottom_at": "zone-boundary point k = (0, 0.5, 0.5)", "valence_spin_splitting_meV": 0, "valence_spin_splitting_coefficient_α_eV_Å": 0, "conduction_spin_splitting_meV": 0, "conduction_spin_splitting_coefficient_α_eV_Å": 0}, "structure": {"cell": {"a": 5.202, "b": 11.025, "c": 11.399, "alpha": 87.21, "beta": 85.03, "gamma": 76.63}, "sites": [["C", "2i", 0.0062, 0.0252, 0.2119], ["C", "2i", 0.0514, 0.762, 0.3395], ["C", "2i", 0.0697, 0.6366, 0.3169], ["C", "2i", 0.1206, 0.4217, 0.6296], ["C", "2i", 0.146, 0.175, 0.5802], ["C", "2i", 0.2197, 0.944, 0.2842], ["C", "2i", 0.2796, 0.4176, 0.0599], ["C", "2i", 0.2886, 0.2739, 0.9159], ["C", "2i", 0.3213, 0.3618, 0.5499], ["C", "2i", 0.3246, 0.2396, 0.5258], ["C", "2i", 0.482, 0.3273, 0.1284], ["C", "2i", 0.5134, 0.8252, 0.0225], ["H", "2i", 0.0779, 0.411, 0.0918], ["H", "2i", 0.0854, 0.2668, 0.9457], ["H", "2i", 0.1652, 0.0782, 0.5613], ["H", "2i", 0.1878, 0.9753, 0.3752], ["H", "2i", 0.2265, 0.5894, 0.2551], ["H", "2i", 0.2988, 0.5126, 0.0715], ["H", "2i", 0.311, 0.8252, 0.0572], ["H", "2i", 0.2895, 0.1783, 0.1466], ["H", "2i", 0.3185, 0.2608, 0.8215], ["H", "2i", 0.3169, 0.6635, 0.8989], ["H", "2i", 0.4152, 0.9567, 0.2508], ["H", "2i", 0.3783, 0.8673, 0.8582], ["H", "2i", 0.4457, 0.3415, 0.2228], ["H", "2i", 0.4689, 0.4074, 0.5075], ["H", "2i", 0.4451, 0.0841, 0.9656], ["O", "2i", 0.0189, 0.1383, 0.1971], ["O", "2i", 0.1679, 0.0213, 0.8249], ["O", "2i", 0.2364, 0.8137, 0.2794], ["O", "2i", 0.3221, 0.3952, 0.937], ["N", "2i", 0.4674, 0.1975, 0.106], ["Cl", "2i", 0.1139, 0.5743, 0.664], ["Cl", "2i", 0.4353, 0.8351, 0.5791]], "relaxed_in": "r²SCAN+rVV10", "starting_structure": "a measured one from the Crystallography Open Database"}, "ground_state": {"method": "r²SCAN+rVV10", "program": "dft", "energy_above_hull_meV_per_atom": 254, "magnetic_order": "none"}, "notes_on_the_results": {"notes": ["Without the coupling, neither edge is a threefold level that lies clear of the other bands, so no split-off energy is given.", "The remaining notes are on the crystal's structure and ground state.", "Its volume ends 6% smaller than in the measured structure from which it began. The calculation leaves out thermal and zero-point expansion."]}, "run_times": {"this_property": ["r²SCAN single point, 2 runs (68 atoms): 15 s (16 k-points) and 43 s (72 k-points) on 16 vCPUs (Intel Xeon).", "r²SCAN single point with band energies, 3 runs (68 atoms, 16 k-points): from 7 s (bands at 15 k-points) to 63 s (bands at 81 k-points) on 16 vCPUs, summing to 1.7 min.", "r²SCAN+SOC single point with band energies (68 atoms, 16 k-points, with a search for the band edges over many further k-points): 34 s on 16 vCPUs (Intel Xeon).", "Together these used 51 vCPU-minutes."]}}